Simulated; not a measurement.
{"formula": "LaNi4Sn2", "space_group": "I4/mcm", "property": "electric field gradients and quadrupole couplings", "method": {"name": "r²SCAN", "program": "our DFT code", "known_error": "In our tests on 74 crystals, 83 quadrupole couplings of various elements lay typically 10% from the measured ones, and within 25% four times in five, though small ones can be far off."}, "notes": ["The gradients are for atoms at rest. Vzz is the tensor's principal value of largest size. A coupling is the size of eQVzz/h, for the isotope's tabulated quadrupole moment Q (Stone, IAEA, INDC(NDS)-0833, 2021).", "Spin–orbit coupling is left out, which can move the gradients at and beside Sn. In our tests it moved some heavy elements' by next to nothing, and Bi's in Bi₂Se₃ by over half.", "The gradient at Ni is less sure than the known error says. In our repeats of gradients over 0.3 × 10²¹ V/m² that passed our other checks, our DFT code's and VASP's sizes differed by over a quarter at 17 of 48 sites of Ni and 12 of 44 of Ir, against 4% of all others."], "caution": "Some of these results are doubtful; see the notes after them.", "values": {"sites": {"La": {"Vzz_1e21_V_per_m2": 18.1, "asymmetry": 0.0, "Vzz_axis": "along c", "isotope": "139La", "quadrupole_coupling_size_MHz": 90.2, "highest_NQR_line_MHz": 19.3}, "Ni": {"Vzz_1e21_V_per_m2": -1.9, "asymmetry": 0.09, "isotope": "61Ni", "quadrupole_coupling_size_MHz": 7.46, "highest_NQR_line_MHz": 3.73}, "Sn": {"Vzz_1e21_V_per_m2": 8.42, "asymmetry": 0.2}}}, "structure": {"cell": {"a": 7.711, "c": 7.883}, "sites": [["La", "4a", 0, 0, 0.25], ["Ni", "16l", 0.1341, 0.6341, 0.1615], ["Sn", "8h", 0.338, 0.838, 0]], "relaxed_in": "r²SCAN", "starting_structure": "a calculated one from the Materials Project"}, "ground_state": {"method": "r²SCAN", "program": "our DFT code", "energy_above_hull_meV_per_atom": 8, "magnetic_order": "none"}, "notes_on_the_results": {"notes": ["At Ni and Sn, a coarser mesh of k-points may change the gradient by up to a quarter, or by 0.04 × 10²¹ V/m² where it is small."]}, "run_times": {"this_property": ["Our DFT code, r²SCAN single point with electric field gradients (14 atoms, 864 k-points): 18 s on 16 vCPUs (AMD EPYC).", "Our DFT code, r²SCAN single point with electric field gradients (14 atoms, 8×8×8 k-mesh): 37 s on 4 vCPUs (AMD EPYC).", "Together these used 7.3 vCPU-minutes."]}}